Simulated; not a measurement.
{"formula": "C3H4KN9O3", "space_group": "P-1", "property": "band gap", "method": {"name": "HSE06, without phonons or spin–orbit coupling, but for the values that name the coupling", "program": "dft", "known_error": "In our tests on 150 semiconductors to which it gave 1 to 4 eV, HSE06 missed the measured gap by 0.3 eV on average, and was up to about 1 eV too narrow in ionic ones."}, "notes": ["Coordinates of k are in the reciprocal axes of the conventional cell."], "caution": "The crystal's structure or ground state is in some doubt; see the notes after the results.", "values": {"band_gap_eV": 3.64, "gap_type": "direct", "valence_top_at": "zone-boundary point k = (0.5, 0.5, 0)", "conduction_bottom_at": "zone-boundary point k = (0.5, 0.5, 0)", "least_direct_gap_eV": 3.64, "band_gap_with_spin_orbit_eV": 3.64}, "structure": {"cell": {"a": 7.405, "b": 7.205, "c": 17.716, "alpha": 85.75, "beta": 77.7, "gamma": 70.96}, "sites": [["K", "2i", 0.1589, 0.2187, 0.4961], ["K", "2i", 0.3198, 0.8866, 0.078], ["C", "2i", 0.0199, 0.3547, 0.7975], ["C", "2i", 0.1316, 0.1864, 0.7449], ["C", "2i", 0.2098, 0.0158, 0.2852], ["C", "2i", 0.3275, 0.6187, 0.8355], ["C", "2i", 0.3347, 0.5875, 0.6415], ["C", "2i", 0.4792, 0.4249, 0.5934], ["O", "2i", 0.0512, 0.5062, 0.3844], ["O", "2i", 0.1306, 0.8705, 0.9155], ["O", "2i", 0.2845, 0.1997, 0.9779], ["O", "2i", 0.3592, 0.6394, 0.9586], ["O", "2i", 0.4241, 0.1531, 0.312], ["O", "2i", 0.4792, 0.0279, 0.198], ["N", "2i", 0.0028, 0.1006, 0.7181], ["N", "2i", 0.0146, 0.3476, 0.8735], ["N", "2i", 0.0382, 0.034, 0.6465], ["N", "2i", 0.0856, 0.4688, 0.2245], ["N", "2i", 0.0986, 0.0418, 0.356], ["N", "2i", 0.098, 0.4724, 0.1016], ["N", "2i", 0.1502, 0.9281, 0.2369], ["N", "2i", 0.158, 0.3634, 0.1596], ["N", "2i", 0.2535, 0.6978, 0.7745], ["N", "2i", 0.2602, 0.7449, 0.4784], ["N", "2i", 0.2666, 0.717, 0.9088], ["N", "2i", 0.3387, 0.5794, 0.4373], ["N", "2i", 0.3558, 0.5637, 0.7225], ["N", "2i", 0.3836, 0.0702, 0.2633], ["N", "2i", 0.3914, 0.8347, 0.4724], ["N", "2i", 0.4425, 0.2686, 0.5731], ["N", "2i", 0.468, 0.4454, 0.822], ["N", "2i", 0.4849, 0.4109, 0.7489], ["H", "2i", 0.0864, 0.4684, 0.3299], ["H", "2i", 0.1691, 0.5237, 0.3962], ["H", "2i", 0.1868, 0.5935, 0.6394], ["H", "2i", 0.1971, 0.2223, 0.9415], ["H", "2i", 0.2252, 0.071, 0.7757], ["H", "2i", 0.2187, 0.2259, 0.6921], ["H", "2i", 0.2207, 0.3099, 0.0139], ["H", "2i", 0.3538, 0.7283, 0.6222]], "relaxed_in": "r²SCAN+rVV10", "starting_structure": "a measured one from the Crystallography Open Database"}, "ground_state": {"method": "r²SCAN+rVV10", "program": "dft", "energy_above_hull_meV_per_atom": 457, "band_gap_eV": 2.59, "magnetic_order": "none"}, "notes_on_the_results": {"notes": ["The valence bands are as high at a point near k = (0.33, 0.33, 0.67), to within 0.01 eV.", "Spin–orbit coupling doesn't change the gap in r²SCAN on this structure, and so is taken not to change HSE06's.", "The remaining notes are on the crystal's structure and ground state.", "Its volume ends 7% smaller and its cell's b ends 6% shorter than in the measured structure from which it began."]}, "run_times": {"this_property": ["HSE06 single point with band energies (80 atoms, 9 k-points, bands at 9 k-points): 68 s on 32 vCPUs (AMD EPYC).", "r²SCAN single point, 2 runs (80 atoms): 10 s (12 k-points) and 28 s (50 k-points) on 16 vCPUs (AMD EPYC).", "r²SCAN single point with band energies, 2 runs (80 atoms, 12 k-points): 37 s (bands at 56 k-points) and 41 s (bands at 54 k-points) on 16 vCPUs (AMD EPYC).", "r²SCAN+SOC single point with band energies (80 atoms, 12 k-points, with a search for the band edges over many further k-points): 53 s on 16 vCPUs (AMD EPYC).", "Together these used 81 vCPU-minutes.", "Of these, the runs added for a study of the band edges with spin–orbit coupling (methods run: r²SCAN, r²SCAN+SOC) used 45 vCPU-minutes.", "A calculation may also rest on runs that weren't added for it."]}}